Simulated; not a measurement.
{"formula": "BaSnS3", "space_group": "Pnma", "property": "large polarons", "method": {"name": "r²SCAN+rVV10, by Fröhlich's model and Feynman's solution of it, from the band masses, the Born charges and the vibrations at Γ, with the response to a field in r²SCAN", "program": "dft", "known_error": "In our tests on six simple semiconductors and halides, the electrons' coupling lay within 20% of the value that follows from measurements in five (listed by Devreese, arXiv:cond-mat/0004497) and was half of it in CuCl (whose measured phonon we took from memory), and holes, edges of d or f bands and compounds of Pb, Bi or Po weren't tested."}, "notes": ["Spin–orbit coupling is left out. Where an edge is made of the levels of Sn, other than s levels, it can change that carrier's mass severalfold, and the other values change with the mass.", "Masses are in electron masses, at the polar phonons' energy from each band edge, and α is the Fröhlich coupling. The model leaves out short-range forces, which can trap a carrier whatever its α.", "Here k is in the reciprocal vectors of the cell that is given.", "The remaining notes are on the crystal's structure and ground state.", "The gap in r²SCAN+rVV10 is typically 20 to 30% too narrow, by our tests."], "caution": "Some of these results are doubtful; see the notes after them.", "values": {"electron_frohlich_coupling": 1.58, "electron_polaron_binding_meV": 51, "electron_polaron_mass_m_e": 1.1, "hole_frohlich_coupling": 1.96, "hole_polaron_binding_meV": 64, "hole_polaron_mass_m_e": 1.8, "mean_longitudinal_polar_phonon_meV": 32}, "structure": {"cell": {"a": 8.533, "b": 3.933, "c": 14.56}, "sites": [["Ba", "4c", 0.0775, 0.25, 0.174], ["Sn", "4c", 0.3322, 0.25, 0.9427], ["S", "4c", 0.21, 0.25, 0.7903], ["S", "4c", 0.3387, 0.25, 0.5025], ["S", "4c", 0.4719, 0.25, 0.1011]], "relaxed_in": "r²SCAN+rVV10", "starting_structure": "a calculated one from the Materials Project"}, "ground_state": {"method": "r²SCAN+rVV10", "program": "dft", "energy_above_hull_meV_per_atom": 0, "magnetic_order": "none"}, "notes_on_the_results": {"notes": ["ε∞ is 6.81 and ε₀ is 15.7, and 1/ε∞ − 1/ε₀, as a mean over directions, is 0.0819. The longitudinal polar modes that screen most lie between 22 and 41 meV.", "Electrons, at a point near k = (0.35, 0, 0): the conductivity mass is 0.73, and α uses ⟨√m⟩² = 0.86. Summed over the polar modes, α is 1.58, and with a mean phonon of 32 meV the length √(ħ/2mω) is 11.8 Å. The polaron is bound by 51.3 meV, and its mass is 1.1. With the band's anisotropy, the coupling adds to the polaron's mass, to first order, as α = 2.03 would in a round band. By direction and band, the masses run from about 0.34 to 2.7 or more, so one mass stands for them only roughly.", "Holes, at a point near k = (0, 0.13, 0): the conductivity mass is 1.1, and α uses ⟨√m⟩² = 1.3. Summed over the polar modes, α is 1.96, and with a mean phonon of 32 meV the length √(ħ/2mω) is 9.6 Å. The polaron is bound by 64.1 meV, and its mass is 1.8. With the band's anisotropy, the coupling adds to the polaron's mass, to first order, as α = 2.42 would in a round band. By direction and band, the masses run from about 0.65 to 8.0 or more, so one mass stands for them only roughly.", "Each band within 0.12 eV of an edge is calculated out to 0.4 Å⁻¹ from it, and interpolated smoothly between the calculated directions. The conductivity mass is from the carriers' mean squared speed in those bands, by Boltzmann's weights. Their kT is set to two fifths of the phonons' energy, so that a parabolic band's current would be carried at that energy.", "For the coupling and the range of masses, a band is taken as a parabola in each direction, which understates α and the polaron's mass where it flattens further out. Where it doesn't reach the phonons' energy, the parabola is fitted where it comes nearest to that, and is rough. In the coupling, a split-off band counts by its Boltzmann factor at 300 K, or is left out if it's over 0.04 eV away and flat in some direction. A polaron's mass is the conductivity mass times the factor that Feynman's whole solution gives for the ellipsoid that best fits its band.", "With so narrow a calculated gap, ε∞ and a light band's mass can be far off, and the polarons' values with them."]}, "run_times": {"this_property": ["r²SCAN+rVV10 finite-difference Γ-point phonons with their ground state (20 atoms, 48 k-points): 2.2 min on 16 vCPUs (AMD EPYC).", "r²SCAN DFPT permittivity and Born charges with their ground state (20 atoms, 48 k-points, further k-points of its own for the field's response): 30 s on 16 vCPUs (AMD EPYC).", "r²SCAN+rVV10 single point with band energies, 2 runs (20 atoms, 20 k-points): 18 s (bands at 98 k-points) and 21 s (bands at 99 k-points) on 16 vCPUs (AMD EPYC).", "r²SCAN+rVV10 single point with band energies (20 atoms, 20 k-points, bands at 1 k-point): 12 s on 4 vCPUs (AMD EPYC).", "Together these used 55 vCPU-minutes."]}}